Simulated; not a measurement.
{"formula": "RbNa2Sn2Cl7", "space_group": "Imm2", "property": "band gap", "method": {"name": "HSE06, without phonons or spin–orbit coupling, but for the values that name the coupling", "program": "dft", "known_error": "In our tests on 31 oxides and halides of Zn, Cd, Ga, In, Ge, Sn or Sb, HSE06's gap was nearly always narrower than the measured one, by 0.55 eV on average."}, "notes": ["The change that spin–orbit coupling makes to the gap is from HSE06 made self-consistent with it.", "If this is a halide perovskite, its gap with the coupling is far too narrow: in our tests by 0.5 eV with germanium, and in static cubic cells by 1.1 to 2.1 with tin and 1.5 with lead.", "Coordinates of k are in the reciprocal axes of the conventional cell."], "caution": "The crystal's structure or ground state is in some doubt; see the notes after the results.", "values": {"band_gap_eV": 2.57, "gap_type": "direct", "valence_top_at": "zone-boundary point k = (0.5, 0.5, 0.5)", "conduction_bottom_at": "zone-boundary point k = (0.5, 0.5, 0.5)", "least_direct_gap_eV": 2.57, "band_gap_with_spin_orbit_eV": 2.38, "gap_type_with_spin_orbit": "indirect, but nearly direct", "least_direct_gap_with_spin_orbit_eV": 2.4}, "structure": {"cell": {"a": 5.533, "b": 21.523, "c": 5.666}, "sites": [["Rb", "2a", 0, 0, 0], ["Na", "4d", 0, 0.2521, 0.4572], ["Sn", "4d", 0, 0.3763, 1], ["Cl", "2b", 0, 0.5, 1.0499], ["Cl", "4d", 0, 0.117, 0.4696], ["Cl", "4d", 0, 0.2419, 0.9489], ["Cl", "4d", 0, 0.388, 0.5508]], "relaxed_in": "r²SCAN+rVV10", "starting_structure": "a calculated one from the Alexandria database"}, "ground_state": {"method": "r²SCAN+rVV10", "program": "dft", "energy_above_hull_meV_per_atom": 59, "band_gap_eV": 2.17, "band_gap_with_spin_orbit_eV": 1.98, "magnetic_order": "none"}, "notes_on_the_results": {"notes": ["The valence bands are as high at the zone-boundary point k = (0.5, 0, 0.5), to within 0.01 eV.", "The remaining notes are on the crystal's structure and ground state.", "The crystal's relaxation moved far from the starting structure."]}, "run_times": {"this_property": ["HSE06 single point with band energies, 2 runs (12 atoms): 28 s (32 k-points, bands at 2 k-points) and 35 s (9 k-points, bands at 3 k-points) on 16 vCPUs (Intel Xeon).", "HSE06+SOC single point with band energies (12 atoms, 9 k-points, bands at 3 k-points): 1.9 min on 16 vCPUs (Intel Xeon).", "Together these used 48 vCPU-minutes."]}}